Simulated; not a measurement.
{"series": "on α-cristobalite SiO₂(101) with 4.9 single silanols per nm²: first TaF₅ monomer binds at O–H and loses F as HF; and in this step a molecule swaps H for the grafted group's F", "what_changes": "the molecule", "about": "These values are gathered from the members' own records, and the series may have further members that aren't given here. A pair of members is compared in the methods that have both. The methods disagree on it if two put it in opposite orders, each by more than any stated margin, and it's otherwise too close to tell if one is within that margin. Signs are counted likewise. A percentage is null where the mean size is within the margin. Agreement between methods doesn't show that they're right.", "quantities": [{"quantity": "the barrier from the lowest earlier minimum on the surface to the saddle, in eV", "methods_and_checks": ["Plane-wave PAW DFT on slabs in VASP 6.6.1, with no zero-point terms. A learned potential proposed the structures, r²SCAN+rVV10 converged them, and any other method is a single point on those. This sort of step hasn't been checked against measurements. Where 17 of our saddles' energies from the gas were set against experiments, mostly for small molecules on silicon and metals, r²SCAN+rVV10 was off by 0.38 eV on average (70% of their mean size), and too low in 16. On the same structures the error was 0.30 eV (55%) in rev-vdW-DF2, 0.28 eV (51%) in RPBE. These checks, and any counts of repeated searches, are from calculations in our DFT code, another code. On our DFT code's structures for 81 cases, VASP's barriers and energies differed from that code's by a mean 0.016 eV in r²SCAN+rVV10 (1.4% of their mean size), by 0.009 eV or less in HSE06-D3(BJ) and RPBE (under 1%), and by 0.031 eV in rev-vdW-DF2 (3%). In the 38 quickest of 64 cases that were repeated whole, r²SCAN+rVV10's values differed by a median 0.013 eV (1%). But three of those searches ended with another path or site, and had values up to fourfold, or 1.5 eV, apart. RPBE has no dispersion term, so can put a state that dispersion binds, as it does a large adsorbed molecule, far too high. The methods' agreement is therefore also counted without it."], "members": [{"member": "AlHMe₂ monomer", "note": "Its own record lists a doubt.", "r²SCAN+rVV10": 0.23, "HSE06-D3(BJ)": 0.19, "rev-vdW-DF2": 0.23, "RPBE": 0.24}, {"member": "BH₃ monomer", "note": "Its own record lists a doubt.", "r²SCAN+rVV10": 1.23, "HSE06-D3(BJ)": 1.23, "rev-vdW-DF2": 1.17, "RPBE": 1.13}, {"member": "GeH₄", "r²SCAN+rVV10": 1.59, "HSE06-D3(BJ)": 1.67, "rev-vdW-DF2": 1.62, "RPBE": 1.77}, {"member": "SiH₄", "r²SCAN+rVV10": 1.2, "HSE06-D3(BJ)": 1.31, "rev-vdW-DF2": 1.28, "RPBE": 1.52}, {"member": "Si₂H₆", "r²SCAN+rVV10": 1.21, "HSE06-D3(BJ)": 1.31, "rev-vdW-DF2": 1.25, "RPBE": 1.46}], "agreement": {"margin": 0.03, "all methods but RPBE": {"on_each_member's_sign": {"agree": 5, "disagree": 0}, "on_each_pair's_order": {"agree": 7, "disagree": 0, "too_close_to_tell": 3}}, "all methods": {"on_each_member's_sign": {"agree": 5, "disagree": 0}, "on_each_pair's_order": {"agree": 7, "disagree": 0, "too_close_to_tell": 3}}, "HSE06-D3(BJ) against r²SCAN+rVV10": {"on_each_member's_sign": {"agree": 5, "disagree": 0}, "on_each_pair's_order": {"agree": 7, "disagree": 0, "too_close_to_tell": 3}, "mean_difference": 0.05, "mean_absolute_difference_as_percent_of_the_mean_size": 6.0, "mean_absolute_difference_in_changes_between_members_as_percent_of_their_mean_size": 14.5}, "rev-vdW-DF2 against r²SCAN+rVV10": {"on_each_member's_sign": {"agree": 5, "disagree": 0}, "on_each_pair's_order": {"agree": 7, "disagree": 0, "too_close_to_tell": 3}, "mean_difference": 0.018, "mean_absolute_difference_as_percent_of_the_mean_size": 3.8, "mean_absolute_difference_in_changes_between_members_as_percent_of_their_mean_size": 11.6}, "RPBE against r²SCAN+rVV10": {"on_each_member's_sign": {"agree": 5, "disagree": 0}, "on_each_pair's_order": {"agree": 7, "disagree": 0, "too_close_to_tell": 3}, "mean_difference": 0.132, "mean_absolute_difference_as_percent_of_the_mean_size": 15.8, "mean_absolute_difference_in_changes_between_members_as_percent_of_their_mean_size": 39.3}}}, {"quantity": "the largest rise on the whole way from the reactants to the products, any desorption included, in eV", "methods_and_checks": ["Plane-wave PAW DFT on slabs in VASP 6.6.1, with no zero-point terms. A learned potential proposed the structures, r²SCAN+rVV10 converged them, and any other method is a single point on those. This sort of step hasn't been checked against measurements. Where 17 of our saddles' energies from the gas were set against experiments, mostly for small molecules on silicon and metals, r²SCAN+rVV10 was off by 0.38 eV on average (70% of their mean size), and too low in 16. On the same structures the error was 0.30 eV (55%) in rev-vdW-DF2, 0.28 eV (51%) in RPBE. These checks, and any counts of repeated searches, are from calculations in our DFT code, another code. On our DFT code's structures for 81 cases, VASP's barriers and energies differed from that code's by a mean 0.016 eV in r²SCAN+rVV10 (1.4% of their mean size), by 0.009 eV or less in HSE06-D3(BJ) and RPBE (under 1%), and by 0.031 eV in rev-vdW-DF2 (3%). In the 38 quickest of 64 cases that were repeated whole, r²SCAN+rVV10's values differed by a median 0.013 eV (1%). But three of those searches ended with another path or site, and had values up to fourfold, or 1.5 eV, apart. RPBE has no dispersion term, so can put a state that dispersion binds, as it does a large adsorbed molecule, far too high. The methods' agreement is therefore also counted without it."], "members": [{"member": "AlHMe₂ monomer", "note": "Its own record lists a doubt.", "r²SCAN+rVV10": 1.53, "HSE06-D3(BJ)": 1.4, "rev-vdW-DF2": 1.25, "RPBE": 0.33}, {"member": "BH₃ monomer", "note": "Its own record lists a doubt.", "r²SCAN+rVV10": 1.46, "HSE06-D3(BJ)": 1.39, "rev-vdW-DF2": 1.32, "RPBE": 1.13}, {"member": "GeH₄", "r²SCAN+rVV10": 1.95, "HSE06-D3(BJ)": 1.88, "rev-vdW-DF2": 1.85, "RPBE": 1.86}, {"member": "SiH₄", "r²SCAN+rVV10": 1.2, "HSE06-D3(BJ)": 1.31, "rev-vdW-DF2": 1.28, "RPBE": 1.6}, {"member": "Si₂H₆", "r²SCAN+rVV10": 1.33, "HSE06-D3(BJ)": 1.32, "rev-vdW-DF2": 1.28, "RPBE": 1.65}], "agreement": {"margin": 0.03, "all methods but RPBE": {"on_each_member's_sign": {"agree": 5, "disagree": 0}, "on_each_pair's_order": {"agree": 6, "disagree": 1, "too_close_to_tell": 3}}, "all methods": {"on_each_member's_sign": {"agree": 5, "disagree": 0}, "on_each_pair's_order": {"agree": 4, "disagree": 5, "too_close_to_tell": 1}}, "HSE06-D3(BJ) against r²SCAN+rVV10": {"on_each_member's_sign": {"agree": 5, "disagree": 0}, "on_each_pair's_order": {"agree": 8, "disagree": 0, "too_close_to_tell": 2}, "mean_difference": -0.034, "mean_absolute_difference_as_percent_of_the_mean_size": 5.2, "mean_absolute_difference_in_changes_between_members_as_percent_of_their_mean_size": 31.8}, "rev-vdW-DF2 against r²SCAN+rVV10": {"on_each_member's_sign": {"agree": 5, "disagree": 0}, "on_each_pair's_order": {"agree": 6, "disagree": 1, "too_close_to_tell": 3}, "mean_difference": -0.098, "mean_absolute_difference_as_percent_of_the_mean_size": 8.7, "mean_absolute_difference_in_changes_between_members_as_percent_of_their_mean_size": 47.6}, "RPBE against r²SCAN+rVV10": {"on_each_member's_sign": {"agree": 5, "disagree": 0}, "on_each_pair's_order": {"agree": 5, "disagree": 5}, "mean_difference": -0.18, "mean_absolute_difference_as_percent_of_the_mean_size": 31.3, "mean_absolute_difference_in_changes_between_members_as_percent_of_their_mean_size": 226.5}}}, {"quantity": "the saddle's energy from the gas, in eV", "methods_and_checks": ["Plane-wave PAW DFT on slabs in VASP 6.6.1, with no zero-point terms. A learned potential proposed the structures, r²SCAN+rVV10 converged them, and any other method is a single point on those. This sort of step hasn't been checked against measurements. Where 17 of our saddles' energies from the gas were set against experiments, mostly for small molecules on silicon and metals, r²SCAN+rVV10 was off by 0.38 eV on average (70% of their mean size), and too low in 16. On the same structures the error was 0.30 eV (55%) in rev-vdW-DF2, 0.28 eV (51%) in RPBE. These checks, and any counts of repeated searches, are from calculations in our DFT code, another code. On our DFT code's structures for 81 cases, VASP's barriers and energies differed from that code's by a mean 0.016 eV in r²SCAN+rVV10 (1.4% of their mean size), by 0.009 eV or less in HSE06-D3(BJ) and RPBE (under 1%), and by 0.031 eV in rev-vdW-DF2 (3%). In the 38 quickest of 64 cases that were repeated whole, r²SCAN+rVV10's values differed by a median 0.013 eV (1%). But three of those searches ended with another path or site, and had values up to fourfold, or 1.5 eV, apart. RPBE has no dispersion term, so can put a state that dispersion binds, as it does a large adsorbed molecule, far too high. The methods' agreement is therefore also counted without it."], "members": [{"member": "AlHMe₂ monomer", "note": "Its own record lists a doubt.", "r²SCAN+rVV10": -1.21, "HSE06-D3(BJ)": -1.17, "rev-vdW-DF2": -0.98, "RPBE": -0.06}, {"member": "BH₃ monomer", "note": "Its own record lists a doubt.", "r²SCAN+rVV10": 0.33, "HSE06-D3(BJ)": 0.23, "rev-vdW-DF2": 0.3, "RPBE": 0.65}, {"member": "GeH₄", "r²SCAN+rVV10": 1.25, "HSE06-D3(BJ)": 1.28, "rev-vdW-DF2": 1.3, "RPBE": 1.86}, {"member": "SiH₄", "r²SCAN+rVV10": 0.87, "HSE06-D3(BJ)": 0.93, "rev-vdW-DF2": 0.95, "RPBE": 1.6}, {"member": "Si₂H₆", "r²SCAN+rVV10": 0.76, "HSE06-D3(BJ)": 0.78, "rev-vdW-DF2": 0.82, "RPBE": 1.65}], "agreement": {"margin": 0.03, "all methods but RPBE": {"on_each_member's_sign": {"agree": 5, "disagree": 0}, "on_each_pair's_order": {"agree": 10, "disagree": 0}}, "all methods": {"on_each_member's_sign": {"agree": 5, "disagree": 0}, "on_each_pair's_order": {"agree": 9, "disagree": 1}}, "HSE06-D3(BJ) against r²SCAN+rVV10": {"on_each_member's_sign": {"agree": 5, "disagree": 0}, "on_each_pair's_order": {"agree": 10, "disagree": 0}, "mean_difference": 0.01, "mean_absolute_difference_as_percent_of_the_mean_size": 5.7, "mean_absolute_difference_in_changes_between_members_as_percent_of_their_mean_size": 6.2}, "rev-vdW-DF2 against r²SCAN+rVV10": {"on_each_member's_sign": {"agree": 5, "disagree": 0}, "on_each_pair's_order": {"agree": 10, "disagree": 0}, "mean_difference": 0.078, "mean_absolute_difference_as_percent_of_the_mean_size": 10.2, "mean_absolute_difference_in_changes_between_members_as_percent_of_their_mean_size": 10.1}, "RPBE against r²SCAN+rVV10": {"on_each_member's_sign": {"agree": 5, "disagree": 0}, "on_each_pair's_order": {"agree": 9, "disagree": 1}, "mean_difference": 0.74, "mean_absolute_difference_as_percent_of_the_mean_size": 83.7, "mean_absolute_difference_in_changes_between_members_as_percent_of_their_mean_size": 35.5}}}, {"quantity": "the adsorption energy, in eV", "methods_and_checks": ["Plane-wave PAW DFT on slabs in VASP 6.6.1, with no zero-point terms. A learned potential proposed the structures, r²SCAN+rVV10 converged them, and any other method is a single point on those. This sort of step hasn't been checked against measurements. Where 17 of our saddles' energies from the gas were set against experiments, mostly for small molecules on silicon and metals, r²SCAN+rVV10 was off by 0.38 eV on average (70% of their mean size), and too low in 16. On the same structures the error was 0.30 eV (55%) in rev-vdW-DF2, 0.28 eV (51%) in RPBE. These checks, and any counts of repeated searches, are from calculations in our DFT code, another code. On our DFT code's structures for 81 cases, VASP's barriers and energies differed from that code's by a mean 0.016 eV in r²SCAN+rVV10 (1.4% of their mean size), by 0.009 eV or less in HSE06-D3(BJ) and RPBE (under 1%), and by 0.031 eV in rev-vdW-DF2 (3%). In the 38 quickest of 64 cases that were repeated whole, r²SCAN+rVV10's values differed by a median 0.013 eV (1%). But three of those searches ended with another path or site, and had values up to fourfold, or 1.5 eV, apart. RPBE has no dispersion term, so can put a state that dispersion binds, as it does a large adsorbed molecule, far too high. The methods' agreement is therefore also counted without it."], "members": [{"member": "AlHMe₂ monomer", "note": "Its own record lists a doubt.", "r²SCAN+rVV10": -1.44, "HSE06-D3(BJ)": -1.36, "rev-vdW-DF2": -1.2, "RPBE": -0.29}, {"member": "BH₃ monomer", "note": "Its own record lists a doubt.", "r²SCAN+rVV10": -0.91, "HSE06-D3(BJ)": -1.0, "rev-vdW-DF2": -0.87, "RPBE": -0.48}, {"member": "GeH₄", "r²SCAN+rVV10": -0.34, "HSE06-D3(BJ)": -0.39, "rev-vdW-DF2": -0.32, "RPBE": 0.09}, {"member": "SiH₄", "r²SCAN+rVV10": -0.33, "HSE06-D3(BJ)": -0.38, "rev-vdW-DF2": -0.32, "RPBE": 0.08}, {"member": "Si₂H₆", "r²SCAN+rVV10": -0.44, "HSE06-D3(BJ)": -0.53, "rev-vdW-DF2": -0.43, "RPBE": 0.19}], "agreement": {"margin": 0.03, "all methods but RPBE": {"on_each_member's_sign": {"agree": 5, "disagree": 0}, "on_each_pair's_order": {"agree": 9, "disagree": 0, "too_close_to_tell": 1}}, "all methods": {"on_each_member's_sign": {"agree": 2, "disagree": 3}, "on_each_pair's_order": {"agree": 6, "disagree": 3, "too_close_to_tell": 1}}, "HSE06-D3(BJ) against r²SCAN+rVV10": {"on_each_member's_sign": {"agree": 5, "disagree": 0}, "on_each_pair's_order": {"agree": 9, "disagree": 0, "too_close_to_tell": 1}, "mean_difference": -0.04, "mean_absolute_difference_as_percent_of_the_mean_size": 10.4, "mean_absolute_difference_in_changes_between_members_as_percent_of_their_mean_size": 13.6}, "rev-vdW-DF2 against r²SCAN+rVV10": {"on_each_member's_sign": {"agree": 5, "disagree": 0}, "on_each_pair's_order": {"agree": 9, "disagree": 0, "too_close_to_tell": 1}, "mean_difference": 0.064, "mean_absolute_difference_as_percent_of_the_mean_size": 9.2, "mean_absolute_difference_in_changes_between_members_as_percent_of_their_mean_size": 17.6}, "RPBE against r²SCAN+rVV10": {"on_each_member's_sign": {"agree": 2, "disagree": 3}, "on_each_pair's_order": {"agree": 6, "disagree": 3, "too_close_to_tell": 1}, "mean_difference": 0.61, "mean_absolute_difference_as_percent_of_the_mean_size": 88.2, "mean_absolute_difference_in_changes_between_members_as_percent_of_their_mean_size": 60.2}}}, {"quantity": "the reaction energy, in eV", "methods_and_checks": ["Plane-wave PAW DFT on slabs in VASP 6.6.1, with no zero-point terms. A learned potential proposed the structures, r²SCAN+rVV10 converged them, and any other method is a single point on those. This sort of step hasn't been checked against measurements. Where 17 of our saddles' energies from the gas were set against experiments, mostly for small molecules on silicon and metals, r²SCAN+rVV10 was off by 0.38 eV on average (70% of their mean size), and too low in 16. On the same structures the error was 0.30 eV (55%) in rev-vdW-DF2, 0.28 eV (51%) in RPBE. These checks, and any counts of repeated searches, are from calculations in our DFT code, another code. On our DFT code's structures for 81 cases, VASP's barriers and energies differed from that code's by a mean 0.016 eV in r²SCAN+rVV10 (1.4% of their mean size), by 0.009 eV or less in HSE06-D3(BJ) and RPBE (under 1%), and by 0.031 eV in rev-vdW-DF2 (3%). In the 38 quickest of 64 cases that were repeated whole, r²SCAN+rVV10's values differed by a median 0.013 eV (1%). But three of those searches ended with another path or site, and had values up to fourfold, or 1.5 eV, apart. RPBE has no dispersion term, so can put a state that dispersion binds, as it does a large adsorbed molecule, far too high. The methods' agreement is therefore also counted without it."], "members": [{"member": "AlHMe₂ monomer", "note": "Its own record lists a doubt.", "r²SCAN+rVV10": -0.01, "HSE06-D3(BJ)": -0.07, "rev-vdW-DF2": -0.02, "RPBE": -0.08}, {"member": "BH₃ monomer", "note": "Its own record lists a doubt.", "r²SCAN+rVV10": 0.55, "HSE06-D3(BJ)": 0.39, "rev-vdW-DF2": 0.46, "RPBE": 0.4}, {"member": "GeH₄", "r²SCAN+rVV10": 1.61, "HSE06-D3(BJ)": 1.48, "rev-vdW-DF2": 1.53, "RPBE": 1.43}, {"member": "SiH₄", "r²SCAN+rVV10": 0.81, "HSE06-D3(BJ)": 0.71, "rev-vdW-DF2": 0.78, "RPBE": 0.73}, {"member": "Si₂H₆", "r²SCAN+rVV10": 0.89, "HSE06-D3(BJ)": 0.79, "rev-vdW-DF2": 0.85, "RPBE": 0.8}], "agreement": {"margin": 0.03, "all methods but RPBE": {"on_each_member's_sign": {"agree": 4, "disagree": 0, "too_close_to_tell": 1}, "on_each_pair's_order": {"agree": 10, "disagree": 0}}, "all methods": {"on_each_member's_sign": {"agree": 4, "disagree": 0, "too_close_to_tell": 1}, "on_each_pair's_order": {"agree": 10, "disagree": 0}}, "HSE06-D3(BJ) against r²SCAN+rVV10": {"on_each_member's_sign": {"agree": 4, "disagree": 0, "too_close_to_tell": 1}, "on_each_pair's_order": {"agree": 10, "disagree": 0}, "mean_difference": -0.11, "mean_absolute_difference_as_percent_of_the_mean_size": 14.2, "mean_absolute_difference_in_changes_between_members_as_percent_of_their_mean_size": 6.4}, "rev-vdW-DF2 against r²SCAN+rVV10": {"on_each_member's_sign": {"agree": 4, "disagree": 0, "too_close_to_tell": 1}, "on_each_pair's_order": {"agree": 10, "disagree": 0}, "mean_difference": -0.05, "mean_absolute_difference_as_percent_of_the_mean_size": 6.5, "mean_absolute_difference_in_changes_between_members_as_percent_of_their_mean_size": 5.9}, "RPBE against r²SCAN+rVV10": {"on_each_member's_sign": {"agree": 4, "disagree": 0, "too_close_to_tell": 1}, "on_each_pair's_order": {"agree": 10, "disagree": 0}, "mean_difference": -0.114, "mean_absolute_difference_as_percent_of_the_mean_size": 14.7, "mean_absolute_difference_in_changes_between_members_as_percent_of_their_mean_size": 8.1}}}]}